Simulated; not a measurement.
{"formula": "C10H11ClO3", "space_group": "Cc", "property": "electric field gradients and quadrupole couplings", "method": {"name": "r²SCAN+rVV10", "program": "dft", "known_error": "In our tests on 74 crystals, 83 quadrupole couplings of various elements lay typically 10% from the measured ones, and within 25% four times in five, though small ones can be far off."}, "notes": ["The gradients are for atoms at rest. Vzz is the tensor's principal value of largest size. A coupling is the size of eQVzz/h, for the isotope's tabulated quadrupole moment Q (Stone, IAEA, INDC(NDS)-0833, 2021). A site's number counts its element's sites in the structure's order.", "Our tests had no ²H. Where water or a CH₃, NH₃ or NH₄ group turns, a measured coupling is an average, and can be far smaller.", "The remaining notes are on the crystal's structure and ground state.", "In a crystal of molecules, the gap in r²SCAN+rVV10 was typically 35 to 45% narrower than by G₀W₀ in our tests."], "caution": "Some of these results are doubtful; see the notes after them.", "structure": {"cell": {"a": 4.97, "b": 24.25, "c": 7.803, "beta": 105.79}, "sites": [["C", "4a", 0, 0.0791, 0], ["C", "4a", 0.0532, 0.2477, 0.5704], ["C", "4a", 0.0316, 0.1242, 0.1144], ["C", "4a", 0.1351, 0.0794, 0.8649], ["C", "4a", 0.1509, 0.4008, 0.9416], ["C", "4a", 0.1974, 0.1692, 0.0935], ["C", "4a", 0.2538, 0.4169, 0.7834], ["C", "4a", 0.2952, 0.2624, 0.1312], ["C", "4a", 0.3023, 0.1232, 0.8443], ["C", "4a", 0.3353, 0.1681, 0.9598], ["H", "4a", 0.0003, 0.3671, 0.9098], ["H", "4a", 0.1114, 0.2109, 0.5083], ["H", "4a", 0.0783, 0.4253, 0.6671], ["H", "4a", 0.1117, 0.0444, 0.7757], ["H", "4a", 0.1195, 0.2747, 0.0189], ["H", "4a", 0.2272, 0.2608, 0.6815], ["H", "4a", 0.3237, 0.3902, 0.0565], ["H", "4a", 0.331, 0.2936, 0.2352], ["H", "4a", 0.4134, 0.123, 0.7427], ["H", "4a", 0.3877, 0.4534, 0.8143], ["H", "4a", 0.3684, 0.4553, 0.5129], ["O", "4a", 0.2193, 0.2128, 0.2073], ["O", "4a", 0.4118, 0.3708, 0.7511], ["O", "4a", 0.5013, 0.2103, 0.9353], ["Cl", "4a", 0.4755, 0.0411, 0.5038]], "relaxed_in": "r²SCAN+rVV10", "starting_structure": "a measured one from the Crystallography Open Database"}, "values": {"sites": {"C1": {"Vzz_1e21_V_per_m2": 1.5, "asymmetry": 0.44}, "C2": {"Vzz_1e21_V_per_m2": 4.54, "asymmetry": 0.21}, "C3": {"Vzz_1e21_V_per_m2": -3.1, "asymmetry": 0.53}, "C4": {"Vzz_1e21_V_per_m2": 2.59, "asymmetry": 0.1}, "C5": {"Vzz_1e21_V_per_m2": 4.66, "asymmetry": 0.22}, "C6": {"Vzz_1e21_V_per_m2": 2.7, "asymmetry": 0.68}, "C7": {"Vzz_1e21_V_per_m2": 4.25, "asymmetry": 0.32}, "C8": {"Vzz_1e21_V_per_m2": 4.35, "asymmetry": 0.19}, "C9": {"Vzz_1e21_V_per_m2": 1.62, "asymmetry": 0.47}, "C10": {"Vzz_1e21_V_per_m2": -3.0, "asymmetry": 0.47}, "H1": {"Vzz_1e21_V_per_m2": 2.73, "asymmetry": 0.04, "isotope": "2H", "quadrupole_coupling_size_MHz": 0.188, "highest_NQR_line_MHz": 0.143}, "H2": {"Vzz_1e21_V_per_m2": 2.68, "asymmetry": 0.06, "isotope": "2H", "quadrupole_coupling_size_MHz": 0.185, "highest_NQR_line_MHz": 0.142}, "H3": {"Vzz_1e21_V_per_m2": 2.6, "asymmetry": 0.06, "isotope": "2H", "quadrupole_coupling_size_MHz": 0.18, "highest_NQR_line_MHz": 0.137}, "H4": {"Vzz_1e21_V_per_m2": 2.9, "asymmetry": 0.07, "isotope": "2H", "quadrupole_coupling_size_MHz": 0.2, "highest_NQR_line_MHz": 0.154}, "H5": {"Vzz_1e21_V_per_m2": 2.59, "asymmetry": 0.07, "isotope": "2H", "quadrupole_coupling_size_MHz": 0.179, "highest_NQR_line_MHz": 0.138}, "H6": {"Vzz_1e21_V_per_m2": 2.61, "asymmetry": 0.06, "isotope": "2H", "quadrupole_coupling_size_MHz": 0.181, "highest_NQR_line_MHz": 0.138}, "H7": {"Vzz_1e21_V_per_m2": 2.68, "asymmetry": 0.04, "isotope": "2H", "quadrupole_coupling_size_MHz": 0.185, "highest_NQR_line_MHz": 0.14}, "H8": {"Vzz_1e21_V_per_m2": 2.69, "asymmetry": 0.07, "isotope": "2H", "quadrupole_coupling_size_MHz": 0.186, "highest_NQR_line_MHz": 0.143}, "H9": {"Vzz_1e21_V_per_m2": 2.95, "asymmetry": 0.07, "isotope": "2H", "quadrupole_coupling_size_MHz": 0.204, "highest_NQR_line_MHz": 0.157}, "H10": {"Vzz_1e21_V_per_m2": 2.63, "asymmetry": 0.07, "isotope": "2H", "quadrupole_coupling_size_MHz": 0.182, "highest_NQR_line_MHz": 0.139}, "H11": {"Vzz_1e21_V_per_m2": 2.89, "asymmetry": 0.11, "isotope": "2H", "quadrupole_coupling_size_MHz": 0.2, "highest_NQR_line_MHz": 0.155}, "O1": {"Vzz_1e21_V_per_m2": 17.0, "asymmetry": 0.96, "isotope": "17O", "quadrupole_coupling_size_MHz": 10.5, "highest_NQR_line_MHz": 2.81}, "O2": {"Vzz_1e21_V_per_m2": 17.4, "asymmetry": 0.73, "isotope": "17O", "quadrupole_coupling_size_MHz": 10.8, "highest_NQR_line_MHz": 2.98}, "O3": {"Vzz_1e21_V_per_m2": 17.1, "asymmetry": 0.81, "isotope": "17O", "quadrupole_coupling_size_MHz": 10.6, "highest_NQR_line_MHz": 2.88}, "Cl": {"Vzz_1e21_V_per_m2": 35.3, "asymmetry": 0.02, "Vzz_axis": "towards a neighbouring C", "isotope": "35Cl", "quadrupole_coupling_size_MHz": 69.8, "highest_NQR_line_MHz": 34.9}}}, "ground_state": {"method": "r²SCAN+rVV10", "program": "dft", "energy_above_hull_meV_per_atom": 250, "magnetic_order": "none"}, "notes_on_the_results": {"notes": ["Among the atoms of Cl, Vzz lies along 2 different directions.", "By Löwdin's projections, Cl's p orbital along the axis of Vzz holds 1.29 electrons, and the two across it 1.96 each on average. These counts move charge from anions to cations, so they compare only between sites with like neighbours, and to about 0.03 electron. In our tests such counts followed large changes of a gradient, but not always those of about 10%.", "Where the asymmetry is near 1, Vzz's sign and axis say little.", "The remaining notes are on the crystal's structure and ground state.", "Its volume ends 9% smaller than in the measured structure from which it began. The calculation leaves out thermal and zero-point expansion."]}, "run_times": {"this_property": ["r²SCAN+rVV10 single point with electric field gradients (50 atoms, 135 k-points): 16 s on 16 vCPUs (AMD EPYC).", "r²SCAN+rVV10 single point (50 atoms, 135 k-points): 54 s on 16 vCPUs (Intel Xeon).", "Together these used 19 vCPU-minutes."]}}